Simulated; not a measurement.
{"material": "amorphous SiO₂/largely crystalline HfO₂ with an oxide layer of 75% Ca and 25% W", "family": "dipole layers between amorphous silica and largely crystalline hafnia", "design": {"dopant": "W", "codopant": "Ca", "share": 75}, "added_cations_1e14_per_cm2": {"Ca": 5.44, "W": 1.81}, "method": "Learned potentials made this structure. NEP89 quenched the two films, and PET-MAD relaxed them, and then, with every mass set to 25 u, melted the middle of the stack at 5000 K, held it at 3200 K for 4.5 ps, cooled it to 1400 K in 9 ps and then to 100 K, and relaxed it. r²SCAN at 500 eV (PAW, Γ point, dipole correction) then relaxed it for up to 12 steps, towards 0.12 eV/Å. Atoms tagged 0 stayed where the potentials put them, and those tagged 2 moved as one body. The undoped stacks' and crystalline oxides' values were calculated beforehand in the DFT code, with the same PAW files. A threshold shift is the vacuum step of a blank, which is the same stack with a layer of HfO₂, less this stack's.", "check_against_measurements": "This method missed its check: for six elements, differences between mean shifts were 0.32 V off, where 0.25 was allowed and predicting no change gives 0.44. That supports a large change's direction, and not its size. The other quantities are unchecked. No measured shift was compared for Ca. No measured shift was compared for W.", "limits": "There is no silicon channel, gate metal or fixed charge, and the layer was put at the interface by hand. The potentials have no explicit long-range electrostatics. PET-MAD's energies favour large dipoles more than r²SCAN's do, so it probably exaggerates differences between layers. The slab's free faces can set its gap. The melt's height is fixed by an assumed volume for each oxide, which the added thickness mostly repeats.", "note": "This is one small glass. Its step scatters from glass to glass by 0.6 to 1.2 V, depending on the layer, so only the mean of many is a prediction. A state's shares are as the DFT code divides it among the atoms, and another division would give other shares.", "zero_of_the_shifts": "The blank only adds HfO₂ to HfO₂, which should shift nothing, yet its vacuum step lies 0.26 ± 0.05 V from that of the stack with no layer, for an unknown cause. So the zero of these shifts is unsure by about that much, and those from the blank were mostly more negative than the measured ones.", "threshold_shift_of_all_cells_V": {"mean": -0.67, "standard_error": 0.084, "cells": 128, "mean_from_the_stack_with_no_layer": -0.406}, "r2SCAN": {"vacuum_step_hafnia_less_silica_eV": -0.652, "slab_gap_eV": 3.01, "highest_filled_state_shares": {"O": 0.95, "Si": 0.0, "Hf": 0.05, "Ca": 0.0, "W": 0.0}, "lowest_empty_state_shares": {"O": 0.39, "Si": 0.01, "Hf": 0.03, "Ca": 0.01, "W": 0.56}, "threshold_shift_V": -0.809, "largest_force_left_eV_per_angstrom": 0.078, "dopants": {"Ca": {"effective_coordination_number": 4.11, "oxygen_bond_angstrom": 2.317, "share_of_its_oxygens_on_Si": 0.6, "share_of_its_oxygens_on_Hf": 0.3}, "W": {"effective_coordination_number": 4.73, "oxygen_bond_angstrom": 1.864, "share_of_its_oxygens_on_Si": 0.09, "share_of_its_oxygens_on_Hf": 0.64}}, "Si_O_Si_bridges": 42, "oxygens_on_one_Si": 12, "O_O_bonds": 0}, "structure_from_the_learned_potentials": {"cell_angstrom": [10.5, 10.5, 29.0], "elements": "O Si O O O O O O O O O O O Si Si Si O O Si Si O O O O Si Si O Si Si O Si O Si O O O O Si O Si Si O O O Si O O O O O Si O O O O O O O Si O Si O Si O O Si Si Si Si O O O Hf O O Hf Hf O O O O O O O O O O O O Hf O O O Hf O Hf O O O O O O Hf O Hf O O Hf Hf Hf O O Hf O O O Hf Hf O O O O Hf O Hf Hf O Hf O Hf O Hf O O Hf Hf O O O Hf O O O Hf O O Ca O O O Ca Ca O O Ca Ca Ca O W O O W O O", "tags": "01100111000100001100110111110001100100111000001010010110000111100011001111121122222111212221111211212221112211212222112211212122112221122211121211111111111111111111", "positions_angstrom": [[9.02, 7.674, 6.028], [0.497, 9.729, 13.873], [3.192, 7.02, 10.816], [6.569, 7.898, 8.638], [5.704, 0.952, 7.679], [4.791, 8.545, 14.401], [1.125, 9.149, 12.402], [5.705, 10.266, 10.148], [7.184, 9.766, 6.09], [5.627, 4.313, 5.462], [6.888, 3.154, 7.346], [2.659, 1.696, 9.764], [9.786, 10.264, 5.987], [10.114, 6.482, 6.366], [3.222, 9.884, 6.308], [6.782, 3.162, 5.718], [0.671, 7.568, 10.368], [3.746, 3.419, 11.699], [4.653, 4.762, 6.727], [9.652, 3.538, 6.002], [5.438, 8.04, 11.303], [2.126, 9.712, 10.053], [3.261, 10.345, 7.86], [5.848, 2.42, 9.748], [4.683, 6.577, 11.266], [1.918, 6.646, 9.846], [2.985, 4.351, 14.124], [4.183, 4.192, 13.068], [9.175, 4.836, 8.624], [6.327, 1.685, 5.227], [5.993, 0.391, 6.155], [8.006, 0.856, 9.614], [0.841, 9.108, 10.822], [0.166, 2.249, 5.861], [3.303, 5.57, 6.303], [1.596, 5.11, 10.124], [5.41, 5.811, 7.693], [2.508, 6.942, 6.72], [6.553, 7.582, 16.368], [6.616, 1.151, 10.462], [8.73, 9.916, 9.605], [2.224, 7.022, 8.312], [3.272, 8.268, 6.227], [9.987, 6.098, 7.958], [8.67, 9.215, 6.518], [1.891, 0.118, 5.686], [10.126, 10.042, 10.381], [4.352, 3.371, 7.564], [6.896, 1.362, 11.999], [10.084, 5.055, 5.555], [0.534, 0.724, 6.39], [10.445, 5.186, 12.351], [1.067, 7.062, 6.008], [1.118, 2.97, 11.497], [5.559, 5.79, 10.194], [8.748, 9.251, 8.14], [8.274, 3.358, 5.146], [9.363, 3.619, 7.585], [5.638, 2.512, 8.152], [2.765, 1.159, 12.44], [6.333, 8.771, 10.122], [7.204, 7.306, 13.935], [0.437, 4.41, 11.078], [4.597, 10.316, 5.588], [0.81, 0.624, 8.019], [6.348, 6.304, 8.893], [2.6, 2.28, 11.31], [5.879, 7.418, 14.818], [2.168, 0.381, 8.909], [7.698, 5.417, 8.888], [7.884, 8.892, 10.587], [9.697, 4.249, 10.026], [0.346, 7.693, 18.633], [0.095, 3.522, 20.13], [1.226, 5.36, 15.594], [1.897, 0.763, 23.421], [1.995, 10.352, 19.713], [0.146, 2.933, 16.147], [3.646, 7.162, 23.853], [3.646, 9.969, 23.794], [7.145, 9.971, 23.801], [7.148, 1.912, 23.852], [3.647, 4.72, 23.799], [7.028, 0.819, 19.477], [7.397, 3.449, 19.964], [9.989, 6.445, 17.174], [8.887, 4.766, 21.845], [5.13, 5.957, 15.248], [8.896, 7.488, 22.037], [8.896, 0.766, 23.424], [5.395, 10.014, 21.84], [1.731, 3.895, 18.068], [4.56, 5.874, 18.033], [5.463, 10.048, 19.713], [0.172, 8.866, 20.248], [1.897, 6.014, 23.426], [1.921, 9.032, 18.186], [7.171, 8.936, 20.191], [8.886, 10.015, 21.839], [6.93, 1.584, 15.427], [7.145, 4.722, 23.807], [5.396, 4.766, 21.844], [5.398, 0.765, 23.425], [0.19, 0.835, 19.782], [3.278, 5.428, 15.914], [1.975, 1.315, 18.012], [3.647, 1.91, 23.851], [0.148, 3.351, 22.326], [0.202, 2.339, 18.349], [1.7, 4.867, 19.818], [1.894, 4.762, 21.843], [7.505, 6.098, 18.764], [3.649, 8.6, 22.322], [1.898, 2.236, 22.034], [5.397, 7.487, 22.04], [1.894, 10.011, 21.838], [3.669, 7.678, 18.383], [7.327, 2.432, 18.261], [0.145, 9.97, 23.791], [0.148, 7.162, 23.851], [3.396, 3.643, 20.083], [2.139, 6.632, 19.109], [0.147, 8.599, 22.321], [3.036, 7.347, 16.487], [7.147, 3.356, 22.328], [8.853, 10.183, 19.618], [7.148, 7.164, 23.854], [3.648, 3.351, 22.325], [9.314, 8.98, 18.087], [6.322, 5.772, 17.25], [0.149, 1.911, 23.85], [8.896, 6.016, 23.429], [5.399, 2.238, 22.039], [4.696, 5.682, 12.595], [8.776, 4.981, 19.734], [5.398, 6.015, 23.429], [8.897, 2.239, 22.037], [0.146, 4.72, 23.796], [3.804, 0.899, 19.708], [3.519, 2.559, 18.419], [5.377, 1.877, 17.661], [1.897, 7.485, 22.036], [10.407, 6.116, 19.872], [7.146, 8.605, 22.325], [5.339, 3.398, 14.01], [4.139, 1.264, 15.315], [3.564, 9.61, 12.72], [10.037, 8.544, 14.389], [1.906, 10.032, 14.628], [10.256, 0.668, 13.74], [8.298, 1.708, 13.574], [9.199, 6.715, 13.208], [9.234, 3.985, 17.939], [4.901, 9.234, 17.967], [8.672, 8.218, 16.107], [1.702, 1.918, 14.4], [3.53, 9.593, 16.05], [3.963, 3.617, 16.593], [5.4, 2.469, 15.665], [8.992, 5.023, 15.027], [8.967, 1.307, 18.007], [10.19, 4.755, 16.267], [3.674, 8.792, 20.209], [6.651, 3.836, 16.759]]}, "structure_after_r2SCAN": {"cell_angstrom": [10.5, 10.5, 29.0], "elements": "O Si O O O O O O O O O O O Si Si Si O O Si Si O O O O Si Si O Si Si O Si O Si O O O O Si O Si Si O O O Si O O O O O Si O O O O O O O Si O Si O Si O O Si Si Si Si O O O Hf O O Hf Hf O O O O O O O O O O O O Hf O O O Hf O Hf O O O O O O Hf O Hf O O Hf Hf Hf O O Hf O O O Hf Hf O O O O Hf O Hf Hf O Hf O Hf O Hf O O Hf Hf O O O Hf O O O Hf O O Ca O O O Ca Ca O O Ca Ca Ca O W O O W O O", "tags": "01100111000100001100110111110001100100111000001010010110000111100011001111121122222111212221111211212221112211212222112211212122112221122211121211111111111111111111", "positions_angstrom": [[9.02, 7.674, 6.028], [0.209, 9.646, 13.772], [3.148, 7.046, 10.799], [6.569, 7.898, 8.638], [5.704, 0.952, 7.679], [4.513, 8.349, 14.093], [1.011, 9.122, 12.359], [5.7, 10.297, 10.177], [7.184, 9.766, 6.09], [5.627, 4.313, 5.462], [6.888, 3.154, 7.346], [2.622, 1.713, 9.723], [9.786, 10.264, 5.987], [10.114, 6.482, 6.366], [3.222, 9.884, 6.308], [6.782, 3.162, 5.718], [0.626, 7.584, 10.283], [3.62, 3.449, 11.568], [4.653, 4.762, 6.727], [9.652, 3.538, 6.002], [5.401, 8.061, 11.253], [2.118, 9.72, 10.071], [3.261, 10.345, 7.86], [5.841, 2.44, 9.745], [4.646, 6.604, 11.228], [1.881, 6.65, 9.832], [2.642, 4.53, 13.817], [3.95, 4.248, 12.943], [9.175, 4.836, 8.624], [6.327, 1.685, 5.227], [5.993, 0.391, 6.155], [7.976, 0.878, 9.605], [0.786, 9.108, 10.779], [0.166, 2.249, 5.861], [3.303, 5.57, 6.303], [1.56, 5.112, 10.084], [5.41, 5.811, 7.693], [2.508, 6.942, 6.72], [6.072, 7.495, 16.216], [6.614, 1.193, 10.495], [8.708, 9.946, 9.592], [2.224, 7.022, 8.312], [3.272, 8.268, 6.227], [9.987, 6.098, 7.958], [8.67, 9.215, 6.518], [1.891, 0.118, 5.686], [10.119, 10.083, 10.32], [4.352, 3.371, 7.564], [6.89, 1.438, 12.023], [10.084, 5.055, 5.555], [0.534, 0.724, 6.39], [10.459, 5.272, 12.297], [1.067, 7.062, 6.008], [1.013, 2.966, 11.443], [5.544, 5.806, 10.183], [8.748, 9.251, 8.14], [8.274, 3.358, 5.146], [9.363, 3.619, 7.585], [5.638, 2.512, 8.152], [2.625, 1.162, 12.381], [6.321, 8.798, 10.105], [6.936, 7.081, 13.889], [0.407, 4.433, 11.057], [4.597, 10.316, 5.588], [0.81, 0.624, 8.019], [6.348, 6.304, 8.893], [2.492, 2.291, 11.262], [5.522, 7.207, 14.649], [2.168, 0.381, 8.909], [7.698, 5.417, 8.888], [7.869, 8.919, 10.577], [9.655, 4.257, 10.031], [-0.444, 7.344, 18.407], [-0.632, 3.198, 19.922], [0.716, 4.907, 15.517], [1.147, 0.44, 23.2], [1.254, 10.027, 19.497], [-0.545, 2.529, 15.953], [2.896, 6.839, 23.632], [2.896, 9.646, 23.573], [6.395, 9.648, 23.581], [6.398, 1.589, 23.631], [2.897, 4.397, 23.578], [6.282, 0.516, 19.237], [6.697, 3.127, 19.74], [9.245, 6.104, 16.81], [8.136, 4.443, 21.624], [4.714, 5.812, 15.12], [8.145, 7.164, 21.817], [8.146, 0.442, 23.203], [4.645, 9.691, 21.619], [0.995, 3.484, 17.894], [3.88, 5.706, 17.738], [4.741, 9.757, 19.522], [-0.595, 8.517, 20.023], [1.147, 5.691, 23.205], [1.118, 8.681, 17.996], [6.429, 8.634, 19.974], [8.135, 9.692, 21.619], [6.496, 1.583, 15.49], [6.394, 4.399, 23.586], [4.645, 4.443, 21.624], [4.648, 0.442, 23.204], [-0.542, 0.5, 19.599], [2.77, 5.306, 15.7], [1.259, 0.958, 17.824], [2.896, 1.587, 23.631], [-0.603, 3.028, 22.105], [-0.514, 1.969, 18.154], [0.97, 4.538, 19.584], [1.144, 4.439, 21.622], [6.868, 5.89, 18.72], [2.898, 8.277, 22.102], [1.147, 1.912, 21.813], [4.647, 7.164, 21.819], [1.144, 9.688, 21.618], [2.853, 7.452, 18.13], [6.63, 2.128, 18.034], [-0.606, 9.646, 23.57], [-0.603, 6.839, 23.631], [2.685, 3.343, 19.856], [1.362, 6.184, 18.579], [-0.603, 8.276, 22.101], [2.47, 7.222, 16.137], [6.396, 3.032, 22.108], [8.107, 9.85, 19.4], [6.398, 6.84, 23.633], [2.897, 3.028, 22.104], [8.574, 8.659, 17.863], [5.734, 5.702, 17.158], [-0.602, 1.588, 23.63], [8.145, 5.693, 23.208], [4.649, 1.914, 21.819], [4.644, 5.672, 12.524], [8.084, 4.63, 19.545], [4.648, 5.692, 23.209], [8.147, 1.916, 21.817], [-0.605, 4.397, 23.576], [3.078, 0.592, 19.491], [2.786, 2.249, 18.208], [4.67, 1.651, 17.453], [1.146, 7.162, 21.815], [9.713, 5.79, 19.664], [6.396, 8.281, 22.105], [4.936, 3.347, 13.938], [3.816, 1.026, 14.972], [3.464, 9.621, 12.465], [9.722, 8.438, 14.178], [1.533, 9.982, 14.638], [9.97, 0.582, 13.598], [8.151, 1.88, 13.768], [8.962, 6.536, 13.115], [8.561, 3.669, 17.701], [4.21, 8.927, 17.78], [8.146, 8.189, 15.759], [1.414, 1.751, 14.342], [3.31, 9.354, 15.743], [3.223, 3.316, 16.285], [4.866, 2.348, 15.528], [8.578, 4.465, 14.608], [8.25, 0.96, 17.818], [9.591, 4.373, 16.041], [2.896, 8.469, 19.977], [5.908, 3.749, 16.728]]}, "run_times": ["melt and quench of 2 cells with the learned potential PET-MAD, 64 runs (164 atoms): 2,000 to 4,723 s each on 4 vCPUs (AMD EPYC, Intel Xeon).", "r²SCAN relaxation, 128 runs (164 atoms): 108 to 701 s each on 16 vCPUs (AMD EPYC, Intel Xeon).", "HSE06 single point, 4 runs (164 atoms): 412 to 460 s each on 16 vCPUs (AMD EPYC)."]}